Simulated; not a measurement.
{"formula": "BaCu2SiSeS3", "space_group": "P1", "property": "electric field gradients and quadrupole couplings", "method": {"name": "r²SCAN", "program": "dft", "known_error": "In our tests on 74 crystals, 83 quadrupole couplings of various elements lay typically 10% from the measured ones, and within 25% four times in five, though small ones can be far off."}, "notes": ["The gradients are for atoms at rest. Vzz is the tensor's principal value of largest size. A coupling is the size of eQVzz/h, for the isotope's tabulated quadrupole moment Q (Stone, IAEA, INDC(NDS)-0833, 2021). A site's number counts its element's sites in the structure's order.", "The remaining notes are on the crystal's structure and ground state.", "r²SCAN puts Cu's and Ag's filled d levels too high, so such a compound's gap is typically 0.6 to 1.1 eV too narrow, and can close."], "caution": "Some of these results are doubtful; see the notes after them.", "values": {"sites": {"Ba": {"Vzz_1e21_V_per_m2": 6.74, "asymmetry": 0.92, "isotope": "137Ba", "quadrupole_coupling_size_MHz": 38.5, "highest_NQR_line_MHz": 21.8}, "Cu1": {"Vzz_1e21_V_per_m2": 9.03, "asymmetry": 0.31, "Vzz_axis": "at 86° to its shortest bond (to S)", "isotope": "63Cu", "quadrupole_coupling_size_MHz": 48.0, "highest_NQR_line_MHz": 24.4}, "Cu2": {"Vzz_1e21_V_per_m2": 8.29, "asymmetry": 0.52, "Vzz_axis": "at 85° to its shortest bond (to S)", "isotope": "63Cu", "quadrupole_coupling_size_MHz": 44.1, "highest_NQR_line_MHz": 23.0}, "Si": {"Vzz_1e21_V_per_m2": -0.73, "asymmetry": 0.15}, "Se": {"Vzz_1e21_V_per_m2": 22.0, "asymmetry": 0.63}, "S1": {"Vzz_1e21_V_per_m2": 9.88, "asymmetry": 0.6, "isotope": "33S", "quadrupole_coupling_size_MHz": 16.6, "highest_NQR_line_MHz": 8.77}, "S2": {"Vzz_1e21_V_per_m2": 9.58, "asymmetry": 0.61, "isotope": "33S", "quadrupole_coupling_size_MHz": 16.1, "highest_NQR_line_MHz": 8.53}, "S3": {"Vzz_1e21_V_per_m2": 9.43, "asymmetry": 0.76, "isotope": "33S", "quadrupole_coupling_size_MHz": 15.8, "highest_NQR_line_MHz": 8.64}}}, "structure": {"cell": {"a": 6.054, "b": 6.127, "c": 6.465, "alpha": 62.36, "beta": 80.13, "gamma": 60.09}, "sites": [["Ba", "1a", 0, 0, 0], ["Cu", "1a", 0.2113, 0.6539, 0.5994], ["Cu", "1a", 0.763, 0.4903, 0.3891], ["Si", "1a", 0.4966, 0.017, 0.4874], ["Se", "1a", 0.5123, 0.6314, 0.8092], ["S", "1a", 0.1663, 0.3917, 0.4798], ["S", "1a", 0.4911, 0.9528, 0.1918], ["S", "1a", 0.8251, 0.0584, 0.5011]], "relaxed_in": "r²SCAN", "starting_structure": "a calculated one from the Open Quantum Materials Database"}, "ground_state": {"method": "r²SCAN", "program": "dft", "energy_above_hull_meV_per_atom": 36, "magnetic_order": "none"}, "notes_on_the_results": {"notes": ["By Löwdin's projections, Cu1's d orbitals hold 9.82 electrons, and dxy + dx²−y² − (dxz + dyz)/2 − dz² is −0.04, with z along the axis of Vzz; Cu2's d orbitals hold 9.81 electrons, and dxy + dx²−y² − (dxz + dyz)/2 − dz² is −0.05, with z along the axis of Vzz. These counts move charge from anions to cations, so they compare only between sites with like neighbours, and to about 0.03 electron. A positive imbalance makes Vzz more positive, but uneven p orbitals, which aren't counted, often outweigh it.", "Where the asymmetry is near 1, Vzz's sign and axis say little.", "The remaining notes are on the crystal's structure and ground state.", "The crystal's relaxation moved far from the starting structure."]}, "run_times": {"this_property": ["r²SCAN single point with electric field gradients (8 atoms, 6×6×6 k-mesh): 39 s on 4 vCPUs (AMD EPYC).", "r²SCAN single point (8 atoms, 6×6×6 k-mesh): 74 s on 4 vCPUs (AMD EPYC).", "Together these used 7.5 vCPU-minutes."]}}